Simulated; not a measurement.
{"formula": "SrInGaF6", "space_group": "P312", "property": "electronic permittivity and Born charges", "method": {"name": "HSE06 perturbation theory, with the ions held, on the structure from r²SCAN", "program": "dft", "known_error": "In our tests of HSE06 on 19 crystals without moments, the electronic permittivity was typically 2% from the measured one, and at worst 35% too low."}, "notes": ["The indices and the reflectance, at normal incidence, hold well below the gap and above the vibrations, and the polarisability is by Clausius and Mossotti's relation. A single permittivity is a mean over directions, and the single index and the reflectance follow from the mean electronic permittivity. The principal indices are listed lowest first, and the birefringence is their spread.", "Tensors have x along a and y in the plane of a and b, and a Born tensor is that of the atom at its site's listed position, with a row for each direction of the field.", "The remaining notes are on the crystal's structure and ground state.", "The gap of a halide in r²SCAN is typically 25 to 35% too narrow, by our tests."], "caution": "Some of these results are doubtful; see the notes after them.", "values": {"electronic_permittivity": 2.33, "refractive_index": 1.53, "principal_refractive_indices": [1.515, 1.532, 1.532], "birefringence": 0.017, "reflectance_below_the_gap": 0.043, "electronic_polarisability_Å3_per_formula_unit": 12.0, "electronic_permittivity_tensor": [[2.35, 0, 0], [0, 2.35, 0], [0, 0, 2.3]], "born_charges_e": [{"site": "Sr", "mean": 2.46, "tensor": [[2.68, 0, 0], [0, 2.68, 0], [0, 0, 2.02]]}, {"site": "In", "mean": 1.65, "tensor": [[1.59, 0, 0], [0, 1.59, 0], [0, 0, 1.77]]}, {"site": "Ga", "mean": 3.15, "tensor": [[3.21, 0, 0], [0, 3.21, 0], [0, 0, 3.03]]}, {"site": "F", "mean": -1.21, "tensor": [[-1.13, -0.04, 0.15], [-0.1, -1.37, -0.49], [0.09, -0.5, -1.14]]}]}, "structure": {"cell": {"a": 5.924, "c": 5.395}, "sites": [["Sr", "1a", 0, 0, 0], ["In", "1d", "1/3", "2/3", 0.5], ["Ga", "1e", "2/3", "1/3", 0], ["F", "6l", 0.3961, 0.0721, 0.8014]], "relaxed_in": "r²SCAN", "starting_structure": "a calculated one from the Alexandria database"}, "ground_state": {"method": "r²SCAN", "program": "dft", "energy_above_hull_meV_per_atom": 114, "magnetic_order": "none"}, "notes_on_the_results": {"notes": ["The structure's stability wasn't tested in HSE06. In r²SCAN a vibration at Γ is imaginary, at 39i cm⁻¹."]}, "run_times": {"this_property": ["HSE06 single point (9 atoms, 3×3×3 k-mesh): 15 s on 16 vCPUs (Intel Xeon).", "HSE06 DFPT permittivity and Born charges with their ground state (9 atoms, 3×3×3 k-mesh, further k-points of its own for the field's response): 22 s on 16 vCPUs (AMD EPYC).", "Together these used 9.9 vCPU-minutes."]}}